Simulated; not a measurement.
{"series": "A free film of tetragonal (P4₂/nmc) Hf0.5Zr0.5O2 with (101) faces, 6 layers of cations thick, at its crystal's own lattice, with both faces ended alike, doped with 1 × (2 Gd for Hf and 1 O vacancy) in the cell", "what_changes": "the ending", "about": "These values are gathered from the members' own records, and the series may have further members that aren't given here. A pair of members is compared in the methods that have both. The methods disagree on it if two put it in opposite orders, each by more than any stated margin, and it's otherwise too close to tell if one is within that margin. Signs are counted likewise. A percentage is null where the mean size is within the margin. Agreement between methods doesn't show that they're right.", "quantities": [{"quantity": "the segregation energy from the middle to the top layer, in eV for each atom of the first-named dopant", "methods_and_checks": ["Single points, in VASP unless another code is named, on r²SCAN+rVV10 structures that the learned potential PET-MAD searched, at 0 K with static nuclei. One-shot HSE06 is HSE06's energy and levels on r²SCAN+rVV10's orbitals, without self-consistency. Each member is in the lowest form that was found to keep its phase and its dopants' depth, and their sites in those needn't be alike. r²SCAN+rVV10's segregation energies, against 4 estimated from annealed surfaces (Y in ZrO2 and Al2O3, Ca in MgO and Mg in Al2O3): 143% off on average (our mark is 50%), and 3 are too large in size; 4 of 4 have the right sign. This missed our marks. Their trends across dopants, and the solution energies, are unchecked. A search with twice the effort, from another seed, found a lower form, by over 0.05 eV a cell, in 3 of 35 of the dopants' depths that keep their phase. The largest gain was 1.05 eV a cell, or 70% of their mean solution energy."], "members": [{"member": "bare", "note": "Its record lists doubts. With the dopants in the middle, the bonds of a face's layer change by 0.37 Å, though the film passes our mark, so the values that count from it include that rearrangement.", "r²SCAN+rVV10": -0.73, "r²SCAN": -0.704, "PBEsol": -0.624, "LDA": -0.652, "one-shot HSE06": -0.698}, {"member": "2 × (H2O taken up) on each face", "note": "Its record lists doubts. With the dopants in the second layer, the O vacancy has ended at or partly at the top face, so the values there include its own segregation.", "r²SCAN+rVV10": -0.45, "r²SCAN": -0.405, "PBEsol": -0.28, "LDA": -0.251, "one-shot HSE06": -0.322}], "agreement": {"margin": 0.03, "all methods": {"on_each_member's_sign": {"agree": 2, "disagree": 0}, "on_each_pair's_order": {"agree": 1, "disagree": 0}}, "r²SCAN against r²SCAN+rVV10": {"on_each_member's_sign": {"agree": 2, "disagree": 0}, "on_each_pair's_order": {"agree": 1, "disagree": 0}, "mean_difference": 0.0355, "mean_absolute_difference_as_percent_of_the_mean_size": 6.0, "mean_absolute_difference_in_changes_between_members_as_percent_of_their_mean_size": 6.8}, "PBEsol against r²SCAN+rVV10": {"on_each_member's_sign": {"agree": 2, "disagree": 0}, "on_each_pair's_order": {"agree": 1, "disagree": 0}, "mean_difference": 0.138, "mean_absolute_difference_as_percent_of_the_mean_size": 23.4, "mean_absolute_difference_in_changes_between_members_as_percent_of_their_mean_size": 22.9}, "LDA against r²SCAN+rVV10": {"on_each_member's_sign": {"agree": 2, "disagree": 0}, "on_each_pair's_order": {"agree": 1, "disagree": 0}, "mean_difference": 0.138, "mean_absolute_difference_as_percent_of_the_mean_size": 23.5, "mean_absolute_difference_in_changes_between_members_as_percent_of_their_mean_size": 43.2}, "one-shot HSE06 against r²SCAN+rVV10": {"on_each_member's_sign": {"agree": 2, "disagree": 0}, "on_each_pair's_order": {"agree": 1, "disagree": 0}, "mean_difference": 0.08, "mean_absolute_difference_as_percent_of_the_mean_size": 13.6, "mean_absolute_difference_in_changes_between_members_as_percent_of_their_mean_size": 34.3}}}, {"quantity": "the segregation energy from the middle to the second layer, in eV for each atom of the first-named dopant", "methods_and_checks": ["Single points, in VASP unless another code is named, on r²SCAN+rVV10 structures that the learned potential PET-MAD searched, at 0 K with static nuclei. One-shot HSE06 is HSE06's energy and levels on r²SCAN+rVV10's orbitals, without self-consistency. Each member is in the lowest form that was found to keep its phase and its dopants' depth, and their sites in those needn't be alike. r²SCAN+rVV10's segregation energies, against 4 estimated from annealed surfaces (Y in ZrO2 and Al2O3, Ca in MgO and Mg in Al2O3): 143% off on average (our mark is 50%), and 3 are too large in size; 4 of 4 have the right sign. This missed our marks. Their trends across dopants, and the solution energies, are unchecked. A search with twice the effort, from another seed, found a lower form, by over 0.05 eV a cell, in 3 of 35 of the dopants' depths that keep their phase. The largest gain was 1.05 eV a cell, or 70% of their mean solution energy."], "members": [{"member": "bare", "note": "Its record lists doubts. With the dopants in the middle, the bonds of a face's layer change by 0.37 Å, though the film passes our mark, so the values that count from it include that rearrangement.", "r²SCAN+rVV10": -0.511, "r²SCAN": -0.511, "PBEsol": -0.482, "LDA": -0.493, "one-shot HSE06": -0.519}, {"member": "2 × (H2O taken up) on each face", "note": "Its record lists doubts. With the dopants in the second layer, the O vacancy has ended at or partly at the top face, so the values there include its own segregation.", "r²SCAN+rVV10": -0.152, "r²SCAN": -0.147, "PBEsol": -0.089, "LDA": -0.026, "one-shot HSE06": -0.083}], "agreement": {"margin": 0.03, "all methods": {"on_each_member's_sign": {"agree": 1, "disagree": 0, "too_close_to_tell": 1}, "on_each_pair's_order": {"agree": 1, "disagree": 0}}, "r²SCAN against r²SCAN+rVV10": {"on_each_member's_sign": {"agree": 2, "disagree": 0}, "on_each_pair's_order": {"agree": 1, "disagree": 0}, "mean_difference": 0.0025, "mean_absolute_difference_as_percent_of_the_mean_size": 0.8, "mean_absolute_difference_in_changes_between_members_as_percent_of_their_mean_size": 1.4}, "PBEsol against r²SCAN+rVV10": {"on_each_member's_sign": {"agree": 2, "disagree": 0}, "on_each_pair's_order": {"agree": 1, "disagree": 0}, "mean_difference": 0.046, "mean_absolute_difference_as_percent_of_the_mean_size": 13.9, "mean_absolute_difference_in_changes_between_members_as_percent_of_their_mean_size": 9.5}, "LDA against r²SCAN+rVV10": {"on_each_member's_sign": {"agree": 1, "disagree": 0, "too_close_to_tell": 1}, "on_each_pair's_order": {"agree": 1, "disagree": 0}, "mean_difference": 0.072, "mean_absolute_difference_as_percent_of_the_mean_size": 21.7, "mean_absolute_difference_in_changes_between_members_as_percent_of_their_mean_size": 30.1}, "one-shot HSE06 against r²SCAN+rVV10": {"on_each_member's_sign": {"agree": 2, "disagree": 0}, "on_each_pair's_order": {"agree": 1, "disagree": 0}, "mean_difference": 0.0305, "mean_absolute_difference_as_percent_of_the_mean_size": 11.6, "mean_absolute_difference_in_changes_between_members_as_percent_of_their_mean_size": 21.4}}}, {"quantity": "the segregation energy from the second to the top layer, in eV for each atom of the first-named dopant", "methods_and_checks": ["Single points, in VASP unless another code is named, on r²SCAN+rVV10 structures that the learned potential PET-MAD searched, at 0 K with static nuclei. One-shot HSE06 is HSE06's energy and levels on r²SCAN+rVV10's orbitals, without self-consistency. Each member is in the lowest form that was found to keep its phase and its dopants' depth, and their sites in those needn't be alike. r²SCAN+rVV10's segregation energies, against 4 estimated from annealed surfaces (Y in ZrO2 and Al2O3, Ca in MgO and Mg in Al2O3): 143% off on average (our mark is 50%), and 3 are too large in size; 4 of 4 have the right sign. This missed our marks. Their trends across dopants, and the solution energies, are unchecked. A search with twice the effort, from another seed, found a lower form, by over 0.05 eV a cell, in 3 of 35 of the dopants' depths that keep their phase. The largest gain was 1.05 eV a cell, or 70% of their mean solution energy."], "members": [{"member": "bare", "note": "Its record lists doubts. With the dopants in the middle, the bonds of a face's layer change by 0.37 Å, though the film passes our mark, so the values that count from it include that rearrangement.", "r²SCAN+rVV10": -0.219, "r²SCAN": -0.193, "PBEsol": -0.142, "LDA": -0.159, "one-shot HSE06": -0.178}, {"member": "2 × (H2O taken up) on each face", "note": "Its record lists doubts. With the dopants in the second layer, the O vacancy has ended at or partly at the top face, so the values there include its own segregation.", "r²SCAN+rVV10": -0.299, "r²SCAN": -0.259, "PBEsol": -0.191, "LDA": -0.225, "one-shot HSE06": -0.239}], "agreement": {"margin": 0.03, "all methods": {"on_each_member's_sign": {"agree": 2, "disagree": 0}, "on_each_pair's_order": {"agree": 1, "disagree": 0}}, "r²SCAN against r²SCAN+rVV10": {"on_each_member's_sign": {"agree": 2, "disagree": 0}, "on_each_pair's_order": {"agree": 1, "disagree": 0}, "mean_difference": 0.033, "mean_absolute_difference_as_percent_of_the_mean_size": 12.7, "mean_absolute_difference_in_changes_between_members_as_percent_of_their_mean_size": 17.5}, "PBEsol against r²SCAN+rVV10": {"on_each_member's_sign": {"agree": 2, "disagree": 0}, "on_each_pair's_order": {"agree": 1, "disagree": 0}, "mean_difference": 0.0925, "mean_absolute_difference_as_percent_of_the_mean_size": 35.7, "mean_absolute_difference_in_changes_between_members_as_percent_of_their_mean_size": 38.7}, "LDA against r²SCAN+rVV10": {"on_each_member's_sign": {"agree": 2, "disagree": 0}, "on_each_pair's_order": {"agree": 1, "disagree": 0}, "mean_difference": 0.067, "mean_absolute_difference_as_percent_of_the_mean_size": 25.9, "mean_absolute_difference_in_changes_between_members_as_percent_of_their_mean_size": 17.5}, "one-shot HSE06 against r²SCAN+rVV10": {"on_each_member's_sign": {"agree": 2, "disagree": 0}, "on_each_pair's_order": {"agree": 1, "disagree": 0}, "mean_difference": 0.0505, "mean_absolute_difference_as_percent_of_the_mean_size": 19.5, "mean_absolute_difference_in_changes_between_members_as_percent_of_their_mean_size": 23.7}}}, {"quantity": "the solution energy in the middle, against the dopants' and the host's own compounds, in eV for each atom of the first-named dopant", "methods_and_checks": ["Single points, in VASP unless another code is named, on r²SCAN+rVV10 structures that the learned potential PET-MAD searched, at 0 K with static nuclei. One-shot HSE06 is HSE06's energy and levels on r²SCAN+rVV10's orbitals, without self-consistency. Each member is in the lowest form that was found to keep its phase and its dopants' depth, and their sites in those needn't be alike. r²SCAN+rVV10's segregation energies, against 4 estimated from annealed surfaces (Y in ZrO2 and Al2O3, Ca in MgO and Mg in Al2O3): 143% off on average (our mark is 50%), and 3 are too large in size; 4 of 4 have the right sign. This missed our marks. Their trends across dopants, and the solution energies, are unchecked. A search with twice the effort, from another seed, found a lower form, by over 0.05 eV a cell, in 3 of 35 of the dopants' depths that keep their phase. The largest gain was 1.05 eV a cell, or 70% of their mean solution energy."], "members": [{"member": "bare", "note": "Its record lists doubts. With the dopants in the middle, the bonds of a face's layer change by 0.37 Å, though the film passes our mark, so the values that count from it include that rearrangement.", "r²SCAN+rVV10": -0.23, "r²SCAN": -0.239, "PBEsol": -0.265, "LDA": -0.298, "one-shot HSE06": -0.258}, {"member": "2 × (H2O taken up) on each face", "note": "Its record lists doubts. With the dopants in the second layer, the O vacancy has ended at or partly at the top face, so the values there include its own segregation.", "r²SCAN+rVV10": -0.311, "r²SCAN": -0.305, "PBEsol": -0.354, "LDA": -0.442, "one-shot HSE06": -0.349}], "agreement": {"margin": 0.03, "all methods": {"on_each_member's_sign": {"agree": 2, "disagree": 0}, "on_each_pair's_order": {"agree": 1, "disagree": 0}}, "r²SCAN against r²SCAN+rVV10": {"on_each_member's_sign": {"agree": 2, "disagree": 0}, "on_each_pair's_order": {"agree": 1, "disagree": 0}, "mean_difference": -0.0015, "mean_absolute_difference_as_percent_of_the_mean_size": 2.8, "mean_absolute_difference_in_changes_between_members_as_percent_of_their_mean_size": 18.5}, "PBEsol against r²SCAN+rVV10": {"on_each_member's_sign": {"agree": 2, "disagree": 0}, "on_each_pair's_order": {"agree": 1, "disagree": 0}, "mean_difference": -0.039, "mean_absolute_difference_as_percent_of_the_mean_size": 14.4, "mean_absolute_difference_in_changes_between_members_as_percent_of_their_mean_size": 9.9}, "LDA against r²SCAN+rVV10": {"on_each_member's_sign": {"agree": 2, "disagree": 0}, "on_each_pair's_order": {"agree": 1, "disagree": 0}, "mean_difference": -0.0995, "mean_absolute_difference_as_percent_of_the_mean_size": 36.8, "mean_absolute_difference_in_changes_between_members_as_percent_of_their_mean_size": 77.8}, "one-shot HSE06 against r²SCAN+rVV10": {"on_each_member's_sign": {"agree": 2, "disagree": 0}, "on_each_pair's_order": {"agree": 1, "disagree": 0}, "mean_difference": -0.033, "mean_absolute_difference_as_percent_of_the_mean_size": 12.2, "mean_absolute_difference_in_changes_between_members_as_percent_of_their_mean_size": 12.3}}}, {"quantity": "the solution energy in the top layer, against the dopants' and the host's own compounds, in eV for each atom of the first-named dopant", "methods_and_checks": ["Single points, in VASP unless another code is named, on r²SCAN+rVV10 structures that the learned potential PET-MAD searched, at 0 K with static nuclei. One-shot HSE06 is HSE06's energy and levels on r²SCAN+rVV10's orbitals, without self-consistency. Each member is in the lowest form that was found to keep its phase and its dopants' depth, and their sites in those needn't be alike. r²SCAN+rVV10's segregation energies, against 4 estimated from annealed surfaces (Y in ZrO2 and Al2O3, Ca in MgO and Mg in Al2O3): 143% off on average (our mark is 50%), and 3 are too large in size; 4 of 4 have the right sign. This missed our marks. Their trends across dopants, and the solution energies, are unchecked. A search with twice the effort, from another seed, found a lower form, by over 0.05 eV a cell, in 3 of 35 of the dopants' depths that keep their phase. The largest gain was 1.05 eV a cell, or 70% of their mean solution energy."], "members": [{"member": "bare", "note": "Its record lists doubts. With the dopants in the middle, the bonds of a face's layer change by 0.37 Å, though the film passes our mark, so the values that count from it include that rearrangement.", "r²SCAN+rVV10": -0.96, "r²SCAN": -0.943, "PBEsol": -0.889, "LDA": -0.95, "one-shot HSE06": -0.956}, {"member": "2 × (H2O taken up) on each face", "note": "Its record lists doubts. With the dopants in the second layer, the O vacancy has ended at or partly at the top face, so the values there include its own segregation.", "r²SCAN+rVV10": -0.761, "r²SCAN": -0.71, "PBEsol": -0.634, "LDA": -0.693, "one-shot HSE06": -0.671}], "agreement": {"margin": 0.03, "all methods": {"on_each_member's_sign": {"agree": 2, "disagree": 0}, "on_each_pair's_order": {"agree": 1, "disagree": 0}}, "r²SCAN against r²SCAN+rVV10": {"on_each_member's_sign": {"agree": 2, "disagree": 0}, "on_each_pair's_order": {"agree": 1, "disagree": 0}, "mean_difference": 0.034, "mean_absolute_difference_as_percent_of_the_mean_size": 4.0, "mean_absolute_difference_in_changes_between_members_as_percent_of_their_mean_size": 17.1}, "PBEsol against r²SCAN+rVV10": {"on_each_member's_sign": {"agree": 2, "disagree": 0}, "on_each_pair's_order": {"agree": 1, "disagree": 0}, "mean_difference": 0.099, "mean_absolute_difference_as_percent_of_the_mean_size": 11.5, "mean_absolute_difference_in_changes_between_members_as_percent_of_their_mean_size": 28.1}, "LDA against r²SCAN+rVV10": {"on_each_member's_sign": {"agree": 2, "disagree": 0}, "on_each_pair's_order": {"agree": 1, "disagree": 0}, "mean_difference": 0.039, "mean_absolute_difference_as_percent_of_the_mean_size": 4.5, "mean_absolute_difference_in_changes_between_members_as_percent_of_their_mean_size": 29.1}, "one-shot HSE06 against r²SCAN+rVV10": {"on_each_member's_sign": {"agree": 2, "disagree": 0}, "on_each_pair's_order": {"agree": 1, "disagree": 0}, "mean_difference": 0.047, "mean_absolute_difference_as_percent_of_the_mean_size": 5.5, "mean_absolute_difference_in_changes_between_members_as_percent_of_their_mean_size": 43.2}}}, {"quantity": "the change in the top's vacuum level over the bottom's, with the dopants in the top layer, in eV", "methods_and_checks": [{"for": ["bare"], "about": "Single points, in VASP unless another code is named, on r²SCAN+rVV10 structures that the learned potential PET-MAD searched, at 0 K with static nuclei. One-shot HSE06 is HSE06's energy and levels on r²SCAN+rVV10's orbitals, without self-consistency. Each member is in the lowest form that was found to keep its phase and its dopants' depth, and their sites in those needn't be alike. It hasn't been checked against measurements. A search with twice the effort, from another seed, found a lower form, by over 0.05 eV a cell, in 3 of 35 of the dopants' depths that keep their phase. The largest gain was 1.05 eV a cell, or 70% of their mean solution energy. A doped film often has several nearly tied forms, and which is lowest can change the vacuum's step by 1 eV, or as much as its whole size."}, {"for": ["2 × (H2O taken up) on each face"], "about": "Single points, in VASP unless another code is named, on r²SCAN+rVV10 structures that the learned potential PET-MAD searched, at 0 K with static nuclei. One-shot HSE06 is HSE06's energy and levels on r²SCAN+rVV10's orbitals, without self-consistency. Each member is in the lowest form that was found to keep its phase and its dopants' depth, and their sites in those needn't be alike. It hasn't been checked against measurements. A search with twice the effort, from another seed, found a lower form, by over 0.05 eV a cell, in 3 of 35 of the dopants' depths that keep their phase. The largest gain was 1.05 eV a cell, or 70% of their mean solution energy. With hydrogen on the faces, the levels depend on which of several nearly tied arrangements is lowest. In 33 of our first 94 watered films with several forms, those within 0.1 eV of each other differed by over 0.5 eV in the vacuum's step, and by up to 1.9 eV, or 30% of an ionisation energy. A doped film often has several nearly tied forms, and which is lowest can change the vacuum's step by 1 eV, or as much as its whole size."}], "members": [{"member": "bare", "note": "Its record lists doubts. With the dopants in the middle, the bonds of a face's layer change by 0.37 Å, though the film passes our mark, so the values that count from it include that rearrangement.", "r²SCAN+rVV10": -0.14, "r²SCAN": -0.14, "PBEsol": -0.17, "LDA": -0.17}, {"member": "2 × (H2O taken up) on each face", "note": "Its record lists doubts. With the dopants in the second layer, the O vacancy has ended at or partly at the top face, so the values there include its own segregation.", "r²SCAN+rVV10": -1.66, "r²SCAN": -1.66, "PBEsol": -1.54, "LDA": -1.55}], "agreement": {"margin": 0.05, "all methods": {"on_each_member's_sign": {"agree": 2, "disagree": 0}, "on_each_pair's_order": {"agree": 1, "disagree": 0}}, "r²SCAN against r²SCAN+rVV10": {"on_each_member's_sign": {"agree": 2, "disagree": 0}, "on_each_pair's_order": {"agree": 1, "disagree": 0}, "mean_difference": 0.0, "mean_absolute_difference_as_percent_of_the_mean_size": 0.0, "mean_absolute_difference_in_changes_between_members_as_percent_of_their_mean_size": 0.0}, "PBEsol against r²SCAN+rVV10": {"on_each_member's_sign": {"agree": 2, "disagree": 0}, "on_each_pair's_order": {"agree": 1, "disagree": 0}, "mean_difference": 0.045, "mean_absolute_difference_as_percent_of_the_mean_size": 8.3, "mean_absolute_difference_in_changes_between_members_as_percent_of_their_mean_size": 9.9}, "LDA against r²SCAN+rVV10": {"on_each_member's_sign": {"agree": 2, "disagree": 0}, "on_each_pair's_order": {"agree": 1, "disagree": 0}, "mean_difference": 0.04, "mean_absolute_difference_as_percent_of_the_mean_size": 7.8, "mean_absolute_difference_in_changes_between_members_as_percent_of_their_mean_size": 9.2}}}]}